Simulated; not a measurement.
{"formula": "Rb3Ce2AcS6", "space_group": "C2/m", "property": "Bader charges", "method": {"name": "r²SCAN+rVV10, with Bader's analysis of the density", "program": "our DFT code", "known_error": "In our tests on over 100 crystals, our DFT code's and VASP's mean charges of an element differed by 0.01 e in the median, and by about 0.3 e at most, in perchlorates, where our DFT code's match a calculation with all the electrons."}, "notes": ["A Bader charge is not an oxidation state: in a salt it's usually smaller, and in an alloy it also counts how the atoms share the space.", "Our own script averages the atoms' charges, and gives any maximum of the density on a bond between two like atoms of a non-metal or metalloid to those atoms.", "The values leave out spin–orbit coupling.", "The remaining notes are on the crystal's structure and ground state.", "r²SCAN leaves the 4f electron of trivalent Ce at the Fermi level, which can make an insulator a metal. A partly filled 4f shell has several states in r²SCAN, and a calculation can end in one that is up to 0.1 eV per atom above the lowest.", "r²SCAN+rVV10 can choose the wrong magnetic order, or give one to a crystal that really has none."], "caution": "The crystal's structure or ground state is in some doubt; see the notes after the results.", "values": {"mean_charges_e": {"Rb": 0.8, "Ce": 1.89, "Ac": 2.06, "S": -1.37}, "mean_basin_volumes_Å3": {"Rb": 28.6, "Ce": 20.9, "Ac": 25.1, "S": 35.7}}, "structure": {"cell": {"a": 7.461, "b": 12.923, "c": 8.005, "beta": 108.12}, "sites": [["Rb", "2a", 0, 0, 0], ["Rb", "4g", 0, 0.3342, 0], ["Ce", "4h", 0, 0.1668, 0.5], ["Ac", "2d", 0, 0.5, 0.5], ["S", "4i", 0.2237, 0, 0.7016], ["S", "8j", 0.2391, 0.3282, 0.7017]], "relaxed_in": "r²SCAN+rVV10", "starting_structure": "a calculated one from the Alexandria database"}, "ground_state": {"method": "r²SCAN+rVV10", "program": "our DFT code", "energy_above_hull_meV_per_atom": 4, "magnetic_order": "antiferromagnetic", "kind_of_order_is_decided_in_this_method": false}, "notes_on_the_results": {"notes": ["The remaining notes are on the crystal's structure and ground state.", "The magnetic order is undecided, since the lowest states are too close to rank with confidence.", "The gap depends on the order: in r²SCAN+rVV10 and on the same k-points, another state, with a net moment of 2.0 μB per formula unit, has a gap that is 0.11 eV narrower.", "Beside the open 4f shell of trivalent Ce, the gap in r²SCAN+rVV10 usually opens at the 4f levels, and one of this size was typically a third of HSE06's in our tests."]}, "run_times": {"this_property": ["Our DFT code, r²SCAN+rVV10 single point with Bader charges (12 atoms, 5×5×5 k-mesh, spin-polarised): 74 s on 16 vCPUs (Intel Xeon)."]}}